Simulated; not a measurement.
{"series": "on hydroxylated α-Al₂O₃(0001), with 15.3 bridging OH per nm²: a precursor of Ti binds at O–H and loses OMe as MeOH", "what_changes": "the rest of the precursor", "about": "These values are gathered from the members' own records, and the series may have further members that aren't given here. A pair of members is compared in the methods that have both. The methods disagree on it if two put it in opposite orders, each by more than any stated margin, and it's otherwise too close to tell if one is within that margin. Signs are counted likewise. A percentage is null where the mean size is within the margin. Agreement between methods doesn't show that they're right.", "quantities": [{"quantity": "the barrier from the lowest earlier minimum on the surface to the saddle, in eV", "methods_and_checks": ["Plane-wave PAW DFT on slabs in VASP 6.6.1, with no zero-point terms. A learned potential proposed the structures, r²SCAN+rVV10 converged them, and any other method is a single point on those. This sort of step missed our check against measurements. Against 4 measured apparent activation energies, of silanes with silica's OH and of water with Al–CH₃, with zero-point terms added, r²SCAN+rVV10 was off by 0.27 eV on average (31% of their mean size), and too low in 2. On the same structures the error was 0.26 eV (30%) in HSE06-D3(BJ), 0.28 eV (33%) in rev-vdW-DF2, 0.48 eV (56%) in RPBE. Of 5 differences over 0.3 eV between those cases, r²SCAN+rVV10 had the right sign in 3, and was off by 0.45 eV (55%) on average. One reference was measured in supercritical CO₂, and one is our slope through two measured rates. No barrier of a metal precursor, or on a nitride, was checked. As a rough test of energies, one molecule's ligand exchanges in r²SCAN+rVV10 released this share of a whole cycle's measured heat, which includes the film's condensation: 72% for Al₂O₃. These checks, and any counts of repeated searches, are from calculations in our DFT code, another code. On our DFT code's structures for 81 cases, VASP's barriers and energies differed from that code's by a mean 0.016 eV in r²SCAN+rVV10 (1.4% of their mean size), by 0.009 eV or less in HSE06-D3(BJ) and RPBE (under 1%), and by 0.031 eV in rev-vdW-DF2 (3%). In the 38 quickest of 64 cases that were repeated whole, r²SCAN+rVV10's values differed by a median 0.013 eV (1%). But three of those searches ended with another path or site, and had values up to fourfold, or 1.5 eV, apart. RPBE has no dispersion term, so can put a state that dispersion binds, as it does a large adsorbed molecule, far too high. The methods' agreement is therefore also counted without it."], "members": [{"member": "Ti(C₅Me₅)(OMe)₃", "note": "Its own record lists a doubt.", "r²SCAN+rVV10": 1.34, "HSE06-D3(BJ)": 1.3, "rev-vdW-DF2": 1.23, "RPBE": 1.72}, {"member": "Ti(OMe)₄ monomer", "note": "Its own record lists a doubt.", "r²SCAN+rVV10": 0.58, "HSE06-D3(BJ)": 0.68, "rev-vdW-DF2": 0.61, "RPBE": 1.13}], "agreement": {"margin": 0.03, "all methods but RPBE": {"on_each_member's_sign": {"agree": 2, "disagree": 0}, "on_each_pair's_order": {"agree": 1, "disagree": 0}}, "all methods": {"on_each_member's_sign": {"agree": 2, "disagree": 0}, "on_each_pair's_order": {"agree": 1, "disagree": 0}}, "HSE06-D3(BJ) against r²SCAN+rVV10": {"on_each_member's_sign": {"agree": 2, "disagree": 0}, "on_each_pair's_order": {"agree": 1, "disagree": 0}, "mean_difference": 0.03, "mean_absolute_difference_as_percent_of_the_mean_size": 7.3, "mean_absolute_difference_in_changes_between_members_as_percent_of_their_mean_size": 18.4}, "rev-vdW-DF2 against r²SCAN+rVV10": {"on_each_member's_sign": {"agree": 2, "disagree": 0}, "on_each_pair's_order": {"agree": 1, "disagree": 0}, "mean_difference": -0.04, "mean_absolute_difference_as_percent_of_the_mean_size": 7.3, "mean_absolute_difference_in_changes_between_members_as_percent_of_their_mean_size": 18.4}, "RPBE against r²SCAN+rVV10": {"on_each_member's_sign": {"agree": 2, "disagree": 0}, "on_each_pair's_order": {"agree": 1, "disagree": 0}, "mean_difference": 0.465, "mean_absolute_difference_as_percent_of_the_mean_size": 48.4, "mean_absolute_difference_in_changes_between_members_as_percent_of_their_mean_size": 22.4}}}, {"quantity": "the largest rise on the whole way from the reactants to the products, any desorption included, in eV", "methods_and_checks": ["Plane-wave PAW DFT on slabs in VASP 6.6.1, with no zero-point terms. A learned potential proposed the structures, r²SCAN+rVV10 converged them, and any other method is a single point on those. This sort of step missed our check against measurements. Against 4 measured apparent activation energies, of silanes with silica's OH and of water with Al–CH₃, with zero-point terms added, r²SCAN+rVV10 was off by 0.27 eV on average (31% of their mean size), and too low in 2. On the same structures the error was 0.26 eV (30%) in HSE06-D3(BJ), 0.28 eV (33%) in rev-vdW-DF2, 0.48 eV (56%) in RPBE. Of 5 differences over 0.3 eV between those cases, r²SCAN+rVV10 had the right sign in 3, and was off by 0.45 eV (55%) on average. One reference was measured in supercritical CO₂, and one is our slope through two measured rates. No barrier of a metal precursor, or on a nitride, was checked. As a rough test of energies, one molecule's ligand exchanges in r²SCAN+rVV10 released this share of a whole cycle's measured heat, which includes the film's condensation: 72% for Al₂O₃. These checks, and any counts of repeated searches, are from calculations in our DFT code, another code. On our DFT code's structures for 81 cases, VASP's barriers and energies differed from that code's by a mean 0.016 eV in r²SCAN+rVV10 (1.4% of their mean size), by 0.009 eV or less in HSE06-D3(BJ) and RPBE (under 1%), and by 0.031 eV in rev-vdW-DF2 (3%). In the 38 quickest of 64 cases that were repeated whole, r²SCAN+rVV10's values differed by a median 0.013 eV (1%). But three of those searches ended with another path or site, and had values up to fourfold, or 1.5 eV, apart. RPBE has no dispersion term, so can put a state that dispersion binds, as it does a large adsorbed molecule, far too high. The methods' agreement is therefore also counted without it."], "members": [{"member": "Ti(C₅Me₅)(OMe)₃", "note": "Its own record lists a doubt.", "r²SCAN+rVV10": 1.34, "HSE06-D3(BJ)": 1.3, "rev-vdW-DF2": 1.23, "RPBE": 2.33}, {"member": "Ti(OMe)₄ monomer", "note": "Its own record lists a doubt.", "r²SCAN+rVV10": 0.82, "HSE06-D3(BJ)": 0.76, "rev-vdW-DF2": 0.75, "RPBE": 1.52}], "agreement": {"margin": 0.03, "all methods but RPBE": {"on_each_member's_sign": {"agree": 2, "disagree": 0}, "on_each_pair's_order": {"agree": 1, "disagree": 0}}, "all methods": {"on_each_member's_sign": {"agree": 2, "disagree": 0}, "on_each_pair's_order": {"agree": 1, "disagree": 0}}, "HSE06-D3(BJ) against r²SCAN+rVV10": {"on_each_member's_sign": {"agree": 2, "disagree": 0}, "on_each_pair's_order": {"agree": 1, "disagree": 0}, "mean_difference": -0.05, "mean_absolute_difference_as_percent_of_the_mean_size": 4.6, "mean_absolute_difference_in_changes_between_members_as_percent_of_their_mean_size": 3.8}, "rev-vdW-DF2 against r²SCAN+rVV10": {"on_each_member's_sign": {"agree": 2, "disagree": 0}, "on_each_pair's_order": {"agree": 1, "disagree": 0}, "mean_difference": -0.09, "mean_absolute_difference_as_percent_of_the_mean_size": 8.3, "mean_absolute_difference_in_changes_between_members_as_percent_of_their_mean_size": 7.7}, "RPBE against r²SCAN+rVV10": {"on_each_member's_sign": {"agree": 2, "disagree": 0}, "on_each_pair's_order": {"agree": 1, "disagree": 0}, "mean_difference": 0.845, "mean_absolute_difference_as_percent_of_the_mean_size": 78.2, "mean_absolute_difference_in_changes_between_members_as_percent_of_their_mean_size": 55.8}}}, {"quantity": "the saddle's energy from the gas, in eV", "methods_and_checks": ["Plane-wave PAW DFT on slabs in VASP 6.6.1, with no zero-point terms. A learned potential proposed the structures, r²SCAN+rVV10 converged them, and any other method is a single point on those. This sort of step missed our check against measurements. Against 4 measured apparent activation energies, of silanes with silica's OH and of water with Al–CH₃, with zero-point terms added, r²SCAN+rVV10 was off by 0.27 eV on average (31% of their mean size), and too low in 2. On the same structures the error was 0.26 eV (30%) in HSE06-D3(BJ), 0.28 eV (33%) in rev-vdW-DF2, 0.48 eV (56%) in RPBE. Of 5 differences over 0.3 eV between those cases, r²SCAN+rVV10 had the right sign in 3, and was off by 0.45 eV (55%) on average. One reference was measured in supercritical CO₂, and one is our slope through two measured rates. No barrier of a metal precursor, or on a nitride, was checked. As a rough test of energies, one molecule's ligand exchanges in r²SCAN+rVV10 released this share of a whole cycle's measured heat, which includes the film's condensation: 72% for Al₂O₃. These checks, and any counts of repeated searches, are from calculations in our DFT code, another code. On our DFT code's structures for 81 cases, VASP's barriers and energies differed from that code's by a mean 0.016 eV in r²SCAN+rVV10 (1.4% of their mean size), by 0.009 eV or less in HSE06-D3(BJ) and RPBE (under 1%), and by 0.031 eV in rev-vdW-DF2 (3%). In the 38 quickest of 64 cases that were repeated whole, r²SCAN+rVV10's values differed by a median 0.013 eV (1%). But three of those searches ended with another path or site, and had values up to fourfold, or 1.5 eV, apart. RPBE has no dispersion term, so can put a state that dispersion binds, as it does a large adsorbed molecule, far too high. The methods' agreement is therefore also counted without it."], "members": [{"member": "Ti(C₅Me₅)(OMe)₃", "note": "Its own record lists a doubt.", "r²SCAN+rVV10": 0.22, "HSE06-D3(BJ)": 0.1, "rev-vdW-DF2": 0.28, "RPBE": 2.33}, {"member": "Ti(OMe)₄ monomer", "note": "Its own record lists a doubt.", "r²SCAN+rVV10": -0.84, "HSE06-D3(BJ)": -0.77, "rev-vdW-DF2": -0.61, "RPBE": 1.52}], "agreement": {"margin": 0.03, "all methods but RPBE": {"on_each_member's_sign": {"agree": 2, "disagree": 0}, "on_each_pair's_order": {"agree": 1, "disagree": 0}}, "all methods": {"on_each_member's_sign": {"agree": 1, "disagree": 1}, "on_each_pair's_order": {"agree": 1, "disagree": 0}}, "HSE06-D3(BJ) against r²SCAN+rVV10": {"on_each_member's_sign": {"agree": 2, "disagree": 0}, "on_each_pair's_order": {"agree": 1, "disagree": 0}, "mean_difference": -0.025, "mean_absolute_difference_as_percent_of_the_mean_size": 17.9, "mean_absolute_difference_in_changes_between_members_as_percent_of_their_mean_size": 17.9}, "rev-vdW-DF2 against r²SCAN+rVV10": {"on_each_member's_sign": {"agree": 2, "disagree": 0}, "on_each_pair's_order": {"agree": 1, "disagree": 0}, "mean_difference": 0.145, "mean_absolute_difference_as_percent_of_the_mean_size": 27.4, "mean_absolute_difference_in_changes_between_members_as_percent_of_their_mean_size": 16.0}, "RPBE against r²SCAN+rVV10": {"on_each_member's_sign": {"agree": 1, "disagree": 1}, "on_each_pair's_order": {"agree": 1, "disagree": 0}, "mean_difference": 2.23, "mean_absolute_difference_as_percent_of_the_mean_size": 421.7, "mean_absolute_difference_in_changes_between_members_as_percent_of_their_mean_size": 23.6}}}, {"quantity": "the adsorption energy, in eV", "methods_and_checks": ["Plane-wave PAW DFT on slabs in VASP 6.6.1, with no zero-point terms. A learned potential proposed the structures, r²SCAN+rVV10 converged them, and any other method is a single point on those. This sort of step missed our check against measurements. Against 4 measured apparent activation energies, of silanes with silica's OH and of water with Al–CH₃, with zero-point terms added, r²SCAN+rVV10 was off by 0.27 eV on average (31% of their mean size), and too low in 2. On the same structures the error was 0.26 eV (30%) in HSE06-D3(BJ), 0.28 eV (33%) in rev-vdW-DF2, 0.48 eV (56%) in RPBE. Of 5 differences over 0.3 eV between those cases, r²SCAN+rVV10 had the right sign in 3, and was off by 0.45 eV (55%) on average. One reference was measured in supercritical CO₂, and one is our slope through two measured rates. No barrier of a metal precursor, or on a nitride, was checked. As a rough test of energies, one molecule's ligand exchanges in r²SCAN+rVV10 released this share of a whole cycle's measured heat, which includes the film's condensation: 72% for Al₂O₃. These checks, and any counts of repeated searches, are from calculations in our DFT code, another code. On our DFT code's structures for 81 cases, VASP's barriers and energies differed from that code's by a mean 0.016 eV in r²SCAN+rVV10 (1.4% of their mean size), by 0.009 eV or less in HSE06-D3(BJ) and RPBE (under 1%), and by 0.031 eV in rev-vdW-DF2 (3%). In the 38 quickest of 64 cases that were repeated whole, r²SCAN+rVV10's values differed by a median 0.013 eV (1%). But three of those searches ended with another path or site, and had values up to fourfold, or 1.5 eV, apart. RPBE has no dispersion term, so can put a state that dispersion binds, as it does a large adsorbed molecule, far too high. The methods' agreement is therefore also counted without it."], "members": [{"member": "Ti(C₅Me₅)(OMe)₃", "note": "Its own record lists a doubt.", "r²SCAN+rVV10": -1.12, "HSE06-D3(BJ)": -1.2, "rev-vdW-DF2": -0.96, "RPBE": 0.61}, {"member": "Ti(OMe)₄ monomer", "note": "Its own record lists a doubt.", "r²SCAN+rVV10": -1.43, "HSE06-D3(BJ)": -1.44, "rev-vdW-DF2": -1.22, "RPBE": 0.39}], "agreement": {"margin": 0.03, "all methods but RPBE": {"on_each_member's_sign": {"agree": 2, "disagree": 0}, "on_each_pair's_order": {"agree": 1, "disagree": 0}}, "all methods": {"on_each_member's_sign": {"agree": 0, "disagree": 2}, "on_each_pair's_order": {"agree": 1, "disagree": 0}}, "HSE06-D3(BJ) against r²SCAN+rVV10": {"on_each_member's_sign": {"agree": 2, "disagree": 0}, "on_each_pair's_order": {"agree": 1, "disagree": 0}, "mean_difference": -0.045, "mean_absolute_difference_as_percent_of_the_mean_size": 3.5, "mean_absolute_difference_in_changes_between_members_as_percent_of_their_mean_size": 22.6}, "rev-vdW-DF2 against r²SCAN+rVV10": {"on_each_member's_sign": {"agree": 2, "disagree": 0}, "on_each_pair's_order": {"agree": 1, "disagree": 0}, "mean_difference": 0.185, "mean_absolute_difference_as_percent_of_the_mean_size": 14.5, "mean_absolute_difference_in_changes_between_members_as_percent_of_their_mean_size": 16.1}, "RPBE against r²SCAN+rVV10": {"on_each_member's_sign": {"agree": 0, "disagree": 2}, "on_each_pair's_order": {"agree": 1, "disagree": 0}, "mean_difference": 1.77, "mean_absolute_difference_as_percent_of_the_mean_size": 139.2, "mean_absolute_difference_in_changes_between_members_as_percent_of_their_mean_size": 29.0}}}, {"quantity": "the reaction energy, in eV", "methods_and_checks": ["Plane-wave PAW DFT on slabs in VASP 6.6.1, with no zero-point terms. A learned potential proposed the structures, r²SCAN+rVV10 converged them, and any other method is a single point on those. This sort of step missed our check against measurements. Against 4 measured apparent activation energies, of silanes with silica's OH and of water with Al–CH₃, with zero-point terms added, r²SCAN+rVV10 was off by 0.27 eV on average (31% of their mean size), and too low in 2. On the same structures the error was 0.26 eV (30%) in HSE06-D3(BJ), 0.28 eV (33%) in rev-vdW-DF2, 0.48 eV (56%) in RPBE. Of 5 differences over 0.3 eV between those cases, r²SCAN+rVV10 had the right sign in 3, and was off by 0.45 eV (55%) on average. One reference was measured in supercritical CO₂, and one is our slope through two measured rates. No barrier of a metal precursor, or on a nitride, was checked. As a rough test of energies, one molecule's ligand exchanges in r²SCAN+rVV10 released this share of a whole cycle's measured heat, which includes the film's condensation: 72% for Al₂O₃. These checks, and any counts of repeated searches, are from calculations in our DFT code, another code. On our DFT code's structures for 81 cases, VASP's barriers and energies differed from that code's by a mean 0.016 eV in r²SCAN+rVV10 (1.4% of their mean size), by 0.009 eV or less in HSE06-D3(BJ) and RPBE (under 1%), and by 0.031 eV in rev-vdW-DF2 (3%). In the 38 quickest of 64 cases that were repeated whole, r²SCAN+rVV10's values differed by a median 0.013 eV (1%). But three of those searches ended with another path or site, and had values up to fourfold, or 1.5 eV, apart. RPBE has no dispersion term, so can put a state that dispersion binds, as it does a large adsorbed molecule, far too high. The methods' agreement is therefore also counted without it."], "members": [{"member": "Ti(C₅Me₅)(OMe)₃", "note": "Its own record lists a doubt. In RPBE another of its products lies lower.", "r²SCAN+rVV10": -0.14, "HSE06-D3(BJ)": -0.35, "rev-vdW-DF2": -0.01, "RPBE": 1.62}, {"member": "Ti(OMe)₄ monomer", "note": "Its own record lists a doubt.", "r²SCAN+rVV10": -1.17, "HSE06-D3(BJ)": -1.29, "rev-vdW-DF2": -0.98, "RPBE": 0.27}], "agreement": {"margin": 0.03, "all methods but RPBE": {"on_each_member's_sign": {"agree": 1, "disagree": 0, "too_close_to_tell": 1}, "on_each_pair's_order": {"agree": 1, "disagree": 0}}, "all methods": {"on_each_member's_sign": {"agree": 0, "disagree": 2}, "on_each_pair's_order": {"agree": 1, "disagree": 0}}, "HSE06-D3(BJ) against r²SCAN+rVV10": {"on_each_member's_sign": {"agree": 2, "disagree": 0}, "on_each_pair's_order": {"agree": 1, "disagree": 0}, "mean_difference": -0.165, "mean_absolute_difference_as_percent_of_the_mean_size": 25.2, "mean_absolute_difference_in_changes_between_members_as_percent_of_their_mean_size": 8.7}, "rev-vdW-DF2 against r²SCAN+rVV10": {"on_each_member's_sign": {"agree": 1, "disagree": 0, "too_close_to_tell": 1}, "on_each_pair's_order": {"agree": 1, "disagree": 0}, "mean_difference": 0.16, "mean_absolute_difference_as_percent_of_the_mean_size": 24.4, "mean_absolute_difference_in_changes_between_members_as_percent_of_their_mean_size": 5.8}, "RPBE against r²SCAN+rVV10": {"on_each_member's_sign": {"agree": 0, "disagree": 2}, "on_each_pair's_order": {"agree": 1, "disagree": 0}, "mean_difference": 1.6, "mean_absolute_difference_as_percent_of_the_mean_size": 244.3, "mean_absolute_difference_in_changes_between_members_as_percent_of_their_mean_size": 31.1}}}]}